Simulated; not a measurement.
{"material": "amorphous W₈₀Ni₂₀", "nominal_atomic_percent": {"Ni": 20.0, "W": 80.0}, "how_its_cells_were_made": "The learned potential PET-MAD-S 1.6 cooled 6 melts of about 100 atoms (starting temperature 2800 to 3200 K) at 22 to 25 K/ps, with its pressure corrected to DFT's, to 45% of their starting temperature, and then to 300 K in a few ps. VASP, in r²SCAN at one k-point, without spin, then relaxed each glass's atoms and volume at 0 K. So fast a quench leaves more disorder than a real glass has, and the composition may really crystallise or unmix.", "cell": "Number 5 of 6. One cell's values scatter about the glass's.", "atoms_in_the_cell": {"Ni": 20, "W": 80}, "structure": {"method": "A learned potential's quench, relaxed in r²SCAN by VASP.", "cubic_cell_side_angstrom": 11.493, "positions_angstrom": {"Ni": [[6.5, 1.48, 0.04], [6.37, 3.64, 10.33], [0.16, 9.3, 2.58], [6.01, 8.0, 3.56], [5.01, 10.32, 4.25], [2.64, 3.36, 9.69], [2.97, 0.77, 9.98], [4.27, 7.2, 8.55], [0.49, 10.71, 4.49], [8.44, 2.86, 5.63], [6.9, 5.84, 0.07], [10.66, 2.19, 2.09], [2.98, 7.46, 10.85], [8.72, 7.3, 3.2], [1.08, 8.29, 9.52], [0.7, 6.41, 11.36], [7.07, 10.39, 0.44], [9.27, 10.65, 10.72], [0.09, 10.7, 10.28], [10.21, 11.42, 3.03]], "W": [[3.98, 1.12, 4.49], [2.6, 3.44, 5.14], [10.08, 2.38, 7.8], [9.99, 4.71, 6.82], [7.37, 3.83, 7.86], [0.85, 1.59, 9.13], [6.55, 5.96, 9.25], [3.0, 5.97, 6.27], [8.24, 3.38, 1.04], [8.25, 9.96, 6.68], [4.16, 2.46, 11.41], [1.28, 3.76, 7.3], [10.8, 4.38, 0.64], [6.81, 0.66, 4.92], [4.96, 8.57, 6.26], [4.61, 6.73, 1.54], [1.34, 2.39, 0.48], [2.49, 5.85, 3.31], [8.6, 1.8, 3.39], [1.11, 8.05, 4.73], [4.94, 5.49, 4.27], [5.55, 4.05, 1.29], [3.5, 3.03, 2.59], [2.11, 5.92, 9.06], [0.84, 0.96, 6.38], [8.52, 6.74, 7.74], [7.09, 10.8, 9.36], [8.93, 4.32, 9.98], [11.32, 9.6, 6.61], [7.58, 10.32, 3.25], [1.53, 10.63, 8.38], [4.79, 9.62, 1.83], [8.15, 1.75, 9.8], [4.88, 11.16, 11.11], [5.84, 0.78, 2.32], [9.93, 6.99, 5.42], [3.65, 8.06, 4.07], [9.23, 6.4, 0.8], [9.89, 9.31, 4.35], [4.14, 9.99, 8.76], [2.8, 10.56, 5.82], [10.35, 6.51, 9.72], [8.22, 8.31, 10.55], [1.33, 1.32, 3.36], [6.38, 3.13, 3.63], [2.39, 8.36, 7.16], [0.31, 11.41, 1.13], [10.44, 1.81, 10.91], [5.3, 11.27, 6.81], [11.25, 6.73, 2.58], [3.14, 0.56, 1.44], [7.42, 7.82, 5.45], [0.28, 6.7, 7.41], [9.75, 0.44, 5.56], [5.77, 6.02, 6.79], [6.59, 8.54, 8.27], [9.56, 4.53, 3.38], [2.45, 10.19, 3.07], [11.02, 2.79, 4.97], [5.39, 1.64, 9.01], [7.62, 1.11, 7.31], [2.39, 9.9, 11.29], [5.57, 2.79, 6.18], [0.19, 4.14, 9.64], [7.01, 8.05, 1.36], [4.31, 4.22, 8.01], [0.51, 5.33, 5.04], [10.01, 8.93, 8.78], [11.17, 8.62, 0.08], [3.21, 1.52, 7.5], [10.09, 11.45, 8.36], [4.4, 5.34, 10.61], [2.1, 7.91, 1.62], [0.86, 3.92, 2.79], [7.65, 5.18, 5.21], [2.4, 4.85, 0.62], [8.72, 0.61, 1.09], [7.03, 5.63, 2.61], [5.31, 8.35, 10.72], [9.32, 9.38, 1.58]]}}, "density": {"method": "The volume that VASP's r²SCAN gave after the learned potential's quench.", "known_error": "Against 31 measured amorphous metals it was 3% high on average, and its root-mean-square error in a change was 9%.", "g_per_cm3": 17.4}, "resistivity": {"method": "Calculated by the Kubo–Greenwood formula, in r²SCAN without spin, by our plane-wave PAW DFT code, at 500 eV on a shifted 3×3×3 mesh. The formula's delta function is broadened to a half-width of 0.1 eV at 1/e of its height. The conductivity is averaged over the axes. The structure is VASP's relaxed one, with no thermal motion, so the temperature enters only by the Fermi function. Spin–orbit coupling, localisation beyond the cell, and a real sample's impurities, voids and surfaces are left out.", "known_error": "It narrowly missed our bar on 93 measured amorphous metals with under 40% of Mn, Fe and Co. It was about 10% low on average, and the root-mean-square error of the logarithm was 26% (32% among films), against 53% for one constant. By a split made afterwards, the 71 that are based on transition metals give 21% against 28%, with 83% of clearly different pairs in the right order, where our bar is 85%. All ten that measure over 300 µΩ cm came out at 0.4 to 0.7 of that. Only one of the 93 held nitrogen, and none was a boride or phosphide of an early transition metal.", "cautions": ["Some of these results are doubtful; see the notes after them."], "at_300_k_microohm_cm": 144.0, "at_other_broadenings_microohm_cm": {"0.05 eV": 149.0, "0.2 eV": 137.0, "0.4 eV": 134.0}, "notes_on_the_results": {"cautions": ["In this cell, the program found no broadening at which the conductivity is level at 300 K.", "Among the checked alloys that were calculated at 100 to 200 µΩ cm, one constant did as well as this method (22%), so a small difference from another such alloy may not be real."]}}, "density_of_states": {"method": "Our sums over the same levels, in r²SCAN without spin, by our plane-wave PAW DFT code, each broadened by exp(−x²/s²) with s = 0.15 eV, and counting both spins.", "known_error": "It wasn't checked against measurements. A measured Sommerfeld coefficient is larger than the bare one, by the electrons' coupling to vibrations and spins.", "at_the_fermi_level_per_ev_and_atom": 0.75}, "run_times": ["r²SCAN ground state and Kubo–Greenwood sums in our DFT code (100 atoms): 324 s on 16 vCPUs (AMD EPYC)."]}